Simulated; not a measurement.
{"formula": "Sc2HfCo", "space_group": "Pnma", "property": "optical response and colour of a metal", "method": {"name": "r²SCAN", "program": "dft", "known_error": "In our tests on 21 metals, its reflectance near 633 nm missed the measured one by 4 percentage points in the median, but by 19 to 28 in copper, TiN and AuAl₂, and in an earlier test by 38 in VN."}, "notes": ["The spectrum is that of independent particles, without local fields or spin–orbit coupling. The free electrons' damping isn't calculated, but taken as 0.1 eV. The transitions between bands are smeared by 0.1 eV, and their lifetimes, which would smooth peaks and dips, are left out.", "A reflectance is a flat surface's at normal incidence, and the colour is that of its mirror reflection in daylight. They and ε are means over polarisations. The film is free-standing and has that mean ε, and the sunlight is AM1.5G. The sphere is far smaller than the wavelength, and a value for a range is a mean over photon energy.", "The lowest plasmon is taken as the first energy at which ε₁ rises through zero with an ε₂ under 2, or under 5 if that zero is sharp. The strongest peak of energy loss can lie far higher. Over 8 eV ε₁ often grazes zero, so the plasmon can be many eV wide, and another zero could have counted. Its energy hasn't been tested against measurement.", "The remaining notes are on the crystal's structure and ground state.", "r²SCAN puts the magnetic metals Cr, Fe and Co too low in energy beside many of their compounds, so one that has been made can seem unstable, most of all where that element is among its competing phases."], "values": {"unscreened_plasma_energy_of_free_electrons_eV": 2.09, "least_unscreened_plasma_energy_over_polarisations_eV": 1.63, "polarisation_of_plasmon_and_onset": "along a", "lowest_plasmon_eV": 14.73, "interband_onset_eV": null, "reflectance_percent": {"450 nm": 52, "550 nm": 53, "633 nm": 54, "650 nm": 55}, "permittivity_at_633_nm": {"ε1": 1.6, "ε2": 22}, "interband_ε2": {"0.5 eV": 48, "0.75 eV": 32, "1 eV": 30, "1.25 eV": 27, "1.5 eV": 27, "2 eV": 22, "3 eV": 16, "5 eV": 6.9}, "colour_CIELAB": {"L*": 78, "a*": 1, "b*": 1, "C*": 2}, "sunlight_absorbed_by_an_opaque_piece_percent": 45, "daylight_through_a_10_nm_film_percent": 22, "width_of_hyperbolic_range_eV": 0.0, "absorption_of_a_small_sphere_in_water_um2_per_um3": {"400 to 700 nm": 14, "700 to 1350 nm": 4.4}, "mean_interband_ε2_from_800_to_2500_nm": 31}, "structure": {"cell": {"a": 6.259, "b": 8.786, "c": 5.778}, "sites": [["Sc", "8d", 0.1808, 0.0631, 0.1817], ["Hf", "4c", 0.0392, 0.25, 0.6268], ["Co", "4c", 0.3973, 0.25, 0.4682]], "relaxed_in": "r²SCAN", "starting_structure": "a calculated one from the Alexandria database"}, "ground_state": {"method": "r²SCAN", "program": "dft", "energy_above_hull_meV_per_atom": 94, "magnetic_order": "none"}, "notes_on_the_results": {"notes": ["The free electrons' plasma energy is 2.09 eV (2.6 along a, 1.6 along b and 2.0 along c). The plasmon is given for light polarised along a, where the crystal conducts best. That polarisation's ε₁ first rises through zero at 0.71 eV, but with an ε₂ of 41 that is too damped to count as a plasmon. The lowest zero that is sharp, or has little loss, is the plasmon at 14.73 eV.", "For light polarised along a, the ε₂ of the transitions between bands is already over 1 at 0.3 eV, the lowest energy that is looked at, so no onset is given. A clear window, in which it stays under 1 just above the plasmon, is looked for only where the plasmon lies under 5 eV.", "At 633 nm, depending on the polarisation, it reflects 57% along a, 54% along b and 52% along c, a contrast of 6 points by the unrounded values.", "The absorption of a small sphere of it in water has no strong, clear peak between 0.5 and 5 eV, but rises to 77 μm² per μm³ by 5 eV. The sphere's plasmon needs ε₁ near −3.5 and a small ε₂.", "From 2.01 eV to 2.44 eV, ε₁ is negative for one polarisation and positive for another, and that is the widest of several such stretches. But to count as hyperbolic it has to be larger in size than ε₂ in both, and no such range is 0.05 eV wide. Within that stretch it comes nearest at 2.20 eV, where ε is −1.5 + 21i along a, −0.55 + 18i along b and 4.2 + 21i along c."]}, "run_times": {"this_property": ["r²SCAN single point with independent-particle optics (16 atoms, 200 k-points, 100-point k-mesh for the optics, 305 bands, k·p interpolation between the k-points): 86 s on 16 vCPUs (Intel Xeon)."]}}